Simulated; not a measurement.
{"formula": "YAgHfS4", "space_group": "Imma", "property": "phonon spectrum", "method": {"name": "harmonic phonons by finite displacements in r²SCAN", "program": "The DFT code for the forces and phonopy 4.13 for the interpolation, with our own scripts for the force constants and sums", "known_error": "In our tests of r²SCAN on insulators without moments, the highest optical frequency at Γ, without any longitudinal shift, was typically 1.3% from the measured one (91 crystals) and the entropy at 298 K 1.2% (62), with nine in ten within about 6 and 4%, but one soft polar mode was 30% too low."}, "notes": ["The force constants are from frozen waves at 5 distinct wavevectors, on a superlattice that is at least 15 Å across.", "The LO–TO splitting is from Born charges and ε∞ found by perturbation theory with r²SCAN.", "The sums over the modes are given whether or not the crystal survives to each temperature, and leave out anharmonicity and thermal expansion.", "An instability between the calculated wavevectors could be missed, as could a weak one to a uniform strain.", "The Debye temperature is that of a Debye spectrum with the same mean frequency, and can lie far from the usual one, which rests on the sound waves.", "The dispersion's lines are in the reciprocal axes of the conventional cell, and run from Γ up to the wave that doubles the primitive cell. A point with * is interpolated, which is least sure for the lowest branches, and can make a real mode imaginary. At ζ = 0 the longitudinal modes have their shift for that direction.", "Wavevectors q are in the reciprocal axes of the conventional cell.", "The values leave out spin–orbit coupling.", "The remaining notes are on the crystal's structure and ground state.", "r²SCAN puts Cu's and Ag's filled d levels too high, so such a compound's gap is typically 0.6 to 1.1 eV too narrow, and can close."], "structure": {"cell": {"a": 7.56, "b": 7.89, "c": 11.002}, "sites": [["Ag", "4e", 0, 0.25, 0.6291], ["Y", "4a", 0, 0, 0], ["Hf", "4c", 0.25, 0.25, 0.25], ["S", "8h", 0, 0.0276, 0.249], ["S", "8i", 0.2439, 0.25, 0.0198]], "relaxed_in": "r²SCAN", "starting_structure": "a calculated one from the Alexandria database"}, "values": {"has_imaginary_modes": false, "highest_frequency_cm-1": 349, "optical_frequencies_at_gamma_cm-1": [48, 58, 58, 67, 69, 70, 72, 76, 76, 88, 100, 131, 146, 155, 178, 197, 205, 208, 209, 211, 215, 220, 225, 226, 229, 234, 255, 258, 261, 269, 278, 289, 295, 297, 302, 308, 328, 334, 349], "frequencies_at_zone_boundary_cm-1": {"q = (0, 0, 1)": [30, 45, 46, 56, 66, 66, 70, 73, 75, 87, 101, 105, 111, 115, 123, 130, 142, 166, 180, 200, 215, 220, 221, 230, 233, 236, 239, 243, 246, 252, 267, 272, 286, 287, 288, 299, 304, 309, 319, 323, 326, 337], "q = (1/2, 0, 1/2)": [32, 38, 45, 51, 54, 66, 72, 74, 75, 87, 93, 95, 105, 117, 122, 140, 145, 185, 201, 204, 204, 218, 219, 219, 227, 237, 237, 244, 245, 250, 266, 269, 280, 285, 290, 296, 296, 303, 325, 331, 332, 341], "q = (0, 1/2, 1/2)": [32, 33, 51, 59, 60, 64, 68, 73, 75, 75, 88, 103, 104, 110, 128, 137, 151, 167, 171, 202, 207, 217, 218, 224, 224, 232, 234, 238, 251, 254, 273, 275, 283, 288, 291, 294, 295, 310, 316, 323, 340, 341], "q = (1/2, 1/2, 0)": [42, 42, 50, 50, 66, 66, 76, 76, 83, 83, 99, 99, 112, 112, 121, 121, 161, 161, 204, 204, 211, 211, 226, 226, 229, 229, 243, 243, 247, 247, 276, 276, 289, 289, 295, 295, 298, 298, 320, 320, 332, 332]}, "dispersion_cm-1": {"(ζ, 0, 0)": {"ζ = 0": [0, 0, 0, 48, 58, 59, 69, 69, 70, 72, 76, 76, 88, 100, 146, 154, 155, 197, 205, 208, 208, 209, 211, 220, 225, 226, 229, 234, 255, 258, 261, 261, 269, 278, 289, 295, 297, 308, 328, 328, 334, 349], "ζ = 1/2*": [30, 48, 48, 54, 57, 64, 70, 77, 78, 82, 89, 98, 101, 104, 131, 144, 146, 185, 195, 207, 210, 219, 219, 219, 226, 233, 239, 243, 244, 252, 268, 272, 287, 288, 288, 293, 297, 300, 325, 329, 329, 339], "ζ = 1": [30, 45, 46, 56, 66, 66, 70, 73, 75, 87, 101, 105, 111, 115, 123, 130, 142, 166, 180, 200, 215, 220, 221, 230, 233, 236, 239, 243, 246, 252, 267, 272, 286, 287, 288, 299, 304, 309, 319, 323, 326, 337]}, "(0, ζ, 0)": {"ζ = 0": [0, 0, 0, 48, 58, 58, 67, 70, 70, 72, 76, 76, 88, 100, 131, 146, 157, 178, 197, 208, 209, 211, 215, 219, 220, 226, 229, 234, 255, 258, 261, 265, 269, 278, 295, 297, 302, 308, 320, 328, 334, 349], "ζ = 1/2*": [38, 46, 52, 57, 66, 66, 67, 68, 69, 83, 86, 92, 106, 107, 131, 135, 156, 165, 168, 206, 214, 215, 217, 222, 230, 231, 234, 239, 251, 256, 272, 276, 281, 284, 291, 293, 302, 304, 323, 324, 328, 342], "ζ = 1": [30, 45, 46, 56, 66, 66, 70, 73, 75, 87, 101, 105, 111, 115, 123, 130, 142, 166, 180, 200, 215, 220, 221, 230, 233, 236, 239, 243, 246, 252, 267, 272, 286, 287, 288, 299, 304, 309, 319, 323, 326, 337]}, "(0, 0, ζ)": {"ζ = 0": [0, 0, 0, 48, 58, 58, 67, 69, 70, 72, 76, 76, 88, 100, 131, 152, 155, 178, 202, 205, 209, 211, 215, 220, 225, 226, 229, 234, 254, 255, 261, 269, 273, 278, 289, 295, 302, 308, 320, 328, 341, 349], "ζ = 1/2*": [31, 36, 47, 56, 57, 57, 69, 70, 73, 77, 84, 88, 89, 109, 133, 146, 148, 170, 193, 202, 215, 215, 219, 227, 228, 230, 232, 236, 252, 253, 263, 268, 274, 284, 291, 297, 302, 310, 319, 324, 338, 346], "ζ = 1": [30, 45, 46, 56, 66, 66, 70, 73, 75, 87, 101, 105, 111, 115, 123, 130, 142, 166, 180, 200, 215, 220, 221, 230, 233, 236, 239, 243, 246, 252, 267, 272, 286, 287, 288, 299, 304, 309, 319, 323, 326, 337]}}, "density_of_states": {"bin_width_cm-1": 20, "percent_of_modes": [0, 2, 8, 12, 6, 5, 4, 3, 2, 2, 10, 10, 7, 5, 11, 4, 7, 1]}, "mean_frequency_cm-1": 188, "mean_frequency_by_element_cm-1": {"Ag": 76, "Y": 146, "Hf": 108, "S": 247}, "debye_temperature_of_the_mean_frequency_K": 361, "widest_gap_cm-1": 0, "zero_point_energy_meV_per_atom": 35.0, "vibrational_free_energy_meV_per_atom": {"50 K": 34, "100 K": 30, "200 K": 11, "298 K": -18, "600 K": -150, "1000 K": -384}, "vibrational_entropy_J_per_K_mol_atoms": {"50 K": 4.5, "100 K": 11.7, "200 K": 24.1, "298 K": 32.9, "600 K": 49.6, "1000 K": 62.1}, "isochoric_heat_capacity_J_per_K_mol_atoms": {"50 K": 7.1, "100 K": 14.2, "200 K": 20.9, "298 K": 23.0, "600 K": 24.4, "1000 K": 24.8}, "isochoric_specific_heat_at_298_K_J_per_g_K": 0.319, "mean_on_site_force_constant_N_per_m": {"Ag": 44, "Y": 143, "Hf": 166, "S": 124}, "rms_displacement_along_one_axis_at_298_K_Å": {"Ag": 0.132, "Y": 0.106, "Hf": 0.094, "S": 0.097}, "rms_displacement_along_one_axis_at_0_K_Å": {"Ag": 0.049, "Y": 0.043, "Hf": 0.035, "S": 0.051}, "rms_displacement_by_axis_at_298_K_Å": {"Ag": {"a": 0.127, "b": 0.14, "c": 0.128}, "Y": {"a": 0.111, "b": 0.1, "c": 0.107}, "Hf": {"a": 0.086, "b": 0.103, "c": 0.091}, "S": {"a": 0.092, "b": 0.102, "c": 0.097}}}, "ground_state": {"method": "r²SCAN", "program": "dft", "energy_above_hull_meV_per_atom": 0, "magnetic_order": "none"}, "notes_on_the_results": {"notes": ["The optical frequencies at Γ are without the shift of the longitudinal modes, which takes none above the highest.", "The zone's boundary is listed only where a wave doubles the cell. The softest mode there has 54% of its kinetic energy on Y, 27% on S and 19% on Ag. Y moves furthest.", "The spectrum has no gap wider than 6 cm⁻¹."]}, "run_times": {"this_property": ["r²SCAN single point, 19 runs (14 atoms, 4×4×4 k-mesh): 20 to 36 s each on 4 vCPUs (AMD EPYC), summing to 11 min.", "r²SCAN single point, 46 runs (28 atoms, 32 k-points): 14 to 30 s each on 16 vCPUs (AMD EPYC), summing to 17 min.", "r²SCAN DFPT permittivity and Born charges with their ground state (14 atoms, 72 k-points, further k-points of its own for the field's response): 45 s on 16 vCPUs (AMD EPYC).", "phonopy, phonon spectrum and thermal properties from given force constants (14 atoms): 4 s on 4 vCPUs (AMD EPYC).", "phonopy, phonon density of states from given force constants (14 atoms): 3 s on 4 vCPUs (AMD EPYC).", "phonopy, phonon dispersion from given force constants (14 atoms): 2 s on 4 vCPUs (AMD EPYC).", "Together these used 5.5 vCPU-hours."]}}